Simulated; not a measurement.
{"formula": "La2TiZnAs2O2", "space_group": "P-4m2", "property": "plasma frequency and Fermi velocity", "method": {"name": "r²SCAN", "program": "The DFT code and BoltzTraP2 26.3.1", "known_error": "In our tests on 28 metals, its plasma frequencies missed the measured ones by 13% in the median and were mostly too high, most of all in the magnets Fe and FeSn, at 1.7 and 2.6 times the measured."}, "notes": ["BoltzTraP2 interpolated the bands from 792 irreducible k-points. The sums over the Fermi surface are at 300 K, without spin–orbit coupling, averaged over magnetic domains. The plasma frequency is Drude's, unscreened. All electrons are taken to have one mean free path λ, which isn't calculated. Correlations that make electrons heavier are left out.", "These are the figures of the magnetic order that is given, and can change much with that order."], "caution": "The crystal's structure or ground state is in some doubt; see the notes after the results.", "values": {"plasma_frequency_eV": 1.89, "rms_fermi_velocity_1e5_m_per_s": 2.34, "resistivity_times_mean_free_path_1e-16_ohm_m2": 33.6, "lowest_plasma_frequency_eV": 0.43, "highest_plasma_frequency_eV": 2.29, "resistivity_times_mean_free_path_along_best_axis_1e-16_ohm_m2": 22.9, "resistivity_times_mean_free_path_along_worst_axis_1e-16_ohm_m2": 493}, "structure": {"cell": {"a": 4.093, "c": 9.235}, "sites": [["La", "2g", 0, 0.5, 0.3687], ["Ti", "1a", 0, 0, 0], ["Zn", "1b", 0.5, 0.5, 0], ["As", "2g", 0, 0.5, 0.832], ["O", "1c", 0.5, 0.5, 0.5], ["O", "1d", 0, 0, 0.5]], "relaxed_in": "r²SCAN", "starting_structure": "a calculated one from the Open Quantum Materials Database"}, "ground_state": {"method": "r²SCAN", "program": "dft", "energy_above_hull_meV_per_atom": 94, "magnetic_order": "antiferromagnetic"}, "notes_on_the_results": {"notes": ["The plasma frequency is 2.29 eV in the ab plane and 0.43 along c, with a root mean square of 1.89. On their own k-mesh, these sums have 0.48 states per eV and atom at the Fermi level.", "The resistivity times λ is 22.9 × 10⁻¹⁶ Ω m² in the ab plane and 493 along c, with a harmonic mean of 33.6.", "The remaining notes are on the crystal's structure and ground state.", "DFT often gives a metal weak moments that the real one lacks, so this one's may not be real.", "In its magnetic order, a distortion shifts atoms by up to 0.01 Å, which is averaged out in the structure that is given."]}, "run_times": {"this_property": ["r²SCAN single point with band energies, 7 runs (16 atoms, 288 k-points, spin-polarised): from 56 s (bands at 56 k-points) to 3.1 min (bands at 320 k-points) on 16 vCPUs (AMD EPYC), summing to 13 min.", "BoltzTraP2, band interpolation and Boltzmann transport, 4 runs (16 atoms, 10 bands): from 3 s (56 irreducible k-points) to 9 s (792 irreducible k-points) on 4 vCPUs, summing to 19 s.", "Together these used 3.5 vCPU-hours."]}}